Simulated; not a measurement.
{"conductor": "Mo (bcc)", "grain_boundary": "asymmetric 52.2° boundary (3 -4 0)/(2 -11 10) (Σ75)", "guest": "S", "series": ["One S atom in each repeat of the asymmetric 52.2° boundary (3 -4 0)/(2 -11 10) (Σ75) of Mo (bcc)"], "method_of_the_energies": "Plane-wave PAW DFT in our DFT code, at 0 K, without vibrations or spin–orbit coupling. The periodic cell has 296 atoms, and two boundaries about 16 Å apart, which an inversion makes alike. r²SCAN relaxed its atoms (to 0.015 eV/Å, on a coarser mesh, and without the program's test for saddles) and its third vector. The energies are single points on a mesh of 14 k-points in the whole zone, in a single layer along the normal, with a Gaussian smearing of 0.15 eV extrapolated to none, and with the search for lower electronic states on. Those in PBEsol and RPBE are on r²SCAN's structures, scaled evenly to each method's own bulk volume. The plane waves fade out smoothly around 540 eV in r²SCAN, 510 eV in PBEsol and 510 eV in RPBE. The segregation energy is the cost of moving the guest to the boundary from the perfect crystal, so a negative one favours the boundary. In the perfect crystal the guest has the lowest of 3 forms that r²SCAN relaxed, in holes that a learned potential proposed or in an atom's place. That cell is fixed, and has 144 sites and 64 k-points. Any of the host's atoms that are gained or lost count at the bulk's energy. The clean boundary has the same cutoffs and k-points.", "method_of_the_resistance": "Landauer transmission at zero bias between two semi-infinite perfect crystals, from plane-wave PAW DFT in our DFT code, in r²SCAN, PBEsol and LAK (the meta-GGA of Lebeda, Aschebrock and Kümmel), all on one structure. The junction's potential comes from a slab of 437 atoms, with about 15 Å or more of each crystal, k-points that span 38 Å or more, a Gaussian smearing of 0.1 eV and no search for lower electronic states. Each crystal's potential comes from a bulk run of its own. The plane waves fade out smoothly around 540 eV in r²SCAN, 510 eV in PBEsol and 570 eV in LAK. The conductance per area, G, is averaged over the electrons' energies at 300 K, with the atoms at rest, and is summed over 32 inequivalent k-points in r²SCAN, on a fixed mesh of 10×6. With G₁ and G₂ the perfect crystals' ballistic conductances, the specific resistance is 1/G − (1/G₁ + 1/G₂)/2, a formula that takes the arriving electrons' directions to be randomised. 1 fΩ m² is 10⁻¹⁵ Ω m². The junction is one boundary of the periodic cell, cut midway to the next on each side, and not relaxed again. The program's second, refined self-consistent run was left out.", "structure_found_by": "The clean boundary is the lowest that r²SCAN relaxed after a search on learned potentials. The learned potential PET-MAD relaxed one S atom in each of 250 of the boundary's holes, which gave 93 unlike sites that lie within 4 Å of its plane and beside a disturbed atom. This series takes that potential's three lowest, and others spread evenly over its ranks. This one was number 2 from the lowest, and r²SCAN relaxed it, with no annealing. The guests repeat with the cell.", "tests": "For three lone O and C atoms at such boundaries in Ru and Cu, finer meshes at the boundary changed the segregation energy by at most 0.025 eV (2.5%). A finer sum over k-points, with 15 Å of each crystal in place of 11, changed the added resistance by at most 3% of itself. Thicker grains weren't tested with a guest. Without one, grains about 1.7 times as thick changed the resistance by 7% in MoSi2, by 4% in Cu and by under 2% in seven other conductors. On 15 ordered grain boundaries in 11 conductors, 25 Å of each crystal in the slab changed the resistance by at most 0.5%. As a second code, SIESTA with TBtrans repeated 21 of our smaller general boundaries and faults in PBEsol, on the same structures and by the same formula. Of those, 9 had guests, and all were drawn at random. Our DFT code's whole resistance differed from SIESTA's by a median 0.9%, and by at most 19%.", "lab_check": "We found no usable measurement of what a known amount of an impurity adds to a boundary's resistance. On elemental metals' clean boundaries this method missed its lab check, as in earlier studies, since real polycrystals resisted up to several times as much. These energies haven't been compared with measurements.", "geometry": {"chosen": "At random, from the boundaries with unlike planes on the two sides that fit a small periodic cell, are turned by over 15° and lie over 10° from a symmetric one, leaving out those near Σ3 to Σ11. It stands for a general boundary, but isn't a draw from a real film's.", "lower grain": {"plane": "(3 -4 0)", "along_x": "[0 0 -1]"}, "upper grain": {"plane": "(2 -11 10)", "along_x": "[-1 -2 -2]"}, "disorientation_deg": 52.2, "that_smallest_equivalent_rotation's_axis_from_the_boundary's_normal_deg": 90, "sigma": 75, "largest_strain_of_either_grain_in_the_plane_percent": 0.0, "r²SCAN_lattice_constants_A": [3.151, 3.151, 3.151]}, "guests_per_nm2": 0.67, "segregation_energy_eV": {"r²SCAN": -3.02, "PBEsol": -2.71, "RPBE": -2.64}, "resistance": {"r²SCAN": {"specific_resistance_fOhm_m2": 0.97, "conductance_per_fOhm_m2": 0.5497, "perfect_crystal's_ballistic_conductance_per_fOhm_m2": {"lower grain": 1.19, "upper grain": 1.17}, "percent_of_channels_reflected": {"lower grain": 53.7, "upper grain": 53.0}, "percent_that_must_reflect_for_want_of_a_channel_at_the_same_wavevector_of_this_cell": {"lower grain": 6.0, "upper grain": 4.0}, "change_in_the_resistance_on_every_other_k_point_percent": 0.2}, "PBEsol": {"specific_resistance_fOhm_m2": 0.928, "conductance_per_fOhm_m2": 0.5711, "perfect_crystal's_ballistic_conductance_per_fOhm_m2": {"lower grain": 1.22, "upper grain": 1.21}, "percent_of_channels_reflected": {"lower grain": 53.4, "upper grain": 52.7}, "percent_that_must_reflect_for_want_of_a_channel_at_the_same_wavevector_of_this_cell": {"lower grain": 5.0, "upper grain": 4.0}, "change_in_the_resistance_on_every_other_k_point_percent": 0.3}, "LAK": {"specific_resistance_fOhm_m2": 1.03, "conductance_per_fOhm_m2": 0.5243, "perfect_crystal's_ballistic_conductance_per_fOhm_m2": {"lower grain": 1.15, "upper grain": 1.13}, "percent_of_channels_reflected": {"lower grain": 54.2, "upper grain": 53.5}, "percent_that_must_reflect_for_want_of_a_channel_at_the_same_wavevector_of_this_cell": {"lower grain": 6.0, "upper grain": 4.0}, "change_in_the_resistance_on_every_other_k_point_percent": 0.3}}, "its_range_across_methods_as_percent_of_their_mean": 10.1, "resistivity_that_one_such_boundary_across_a_line_every_10_nm_would_add_uOhm_cm": {"r²SCAN": 9.7, "PBEsol": 9.28, "LAK": 10.3}, "the_clean_boundary": {"r²SCAN_energy_J_m2": 2.03, "specific_resistance_fOhm_m2": {"r²SCAN": 0.945, "PBEsol": 0.906, "LAK": 0.999}}, "added_resistance": {"fOhm_m2": {"r²SCAN": 0.025, "PBEsol": 0.022, "LAK": 0.028}, "as_percent_of_the_clean": {"r²SCAN": 2.7, "PBEsol": 2.5, "LAK": 2.8}, "agreement": "Every method has the resistance rise.", "fOhm_m2_on_every_other_k_point": {"r²SCAN": 0.031, "PBEsol": 0.026, "LAK": 0.034}}, "the_boundary": {"about": "In r²SCAN, against the perfect crystal with as many atoms. An atom is disturbed if its dozen or so nearest neighbours lie, as a root mean square, over 0.27 Å from their places on either side. Those counts, the distances and the holes are of the host's atoms alone. A guest's neighbours reach to 1.25 times its shortest bond to another element, allowing for the atoms' sizes.", "guests": [{"height_over_the_boundary's_plane_A": 0.7, "neighbours_A": [["Mo", 2.32], ["Mo", 2.37], ["Mo", 2.38], ["Mo", 2.4], ["Mo", 2.52], ["Mo", 2.57], ["Mo", 2.77], ["Mo", 2.85], ["Mo", 2.86]], "Voronoi_volume_A3": 13.3, "Bader_charge_e": -1.26}], "the_guest_in_the_bulk": {"sort": "in an atom's place", "neighbours_A": [["Mo", 2.56], ["Mo", 2.56], ["Mo", 2.58], ["Mo", 2.59], ["Mo", 2.86], ["Mo", 2.86], ["Mo", 2.89], ["Mo", 2.89], ["Mo", 2.95], ["Mo", 3.17], ["Mo", 3.19], ["Mo", 3.19]], "Voronoi_volume_A3": 15.5, "Bader_charge_e": -1.05}, "farthest_that_a_host_atom_moved_A": 0.3, "with_the_guests": {"repeat's_area_A2": 148.9, "excess_volume_A3_per_A2": 0.3, "disturbed_atoms_per_nm2": 31.6, "thickness_of_their_layer_A": 5.3, "change_in_pairs_within_3.8_A_per_nm2": {"Mo–Mo": -9.4}, "shortest_distances_A": {"Mo–Mo": {"here": 2.43, "in_the_bulk": 2.73}}, "roomiest_hole's_distance_to_its_atoms_A": {"here": 2.38, "in_the_bulk": 1.76}}, "clean": {"repeat's_area_A2": 148.9, "excess_volume_A3_per_A2": 0.23, "disturbed_atoms_per_nm2": 31.6, "thickness_of_their_layer_A": 5.2, "change_in_pairs_within_3.8_A_per_nm2": {"Mo–Mo": -7.4}, "shortest_distances_A": {"Mo–Mo": {"here": 2.39, "in_the_bulk": 2.73}}, "roomiest_hole's_distance_to_its_atoms_A": {"here": 2.23, "in_the_bulk": 1.76}}}, "structure": {"repeat_in_the_plane_A": [[9.4523, 0.0, 0.0], [-3.1508, 15.7539, 0.0]], "lower_crystal": {"fills_the_heights_below_A": -0.158, "vectors_A": [[-3.1508, 0.0, 0.0], [0.0, -15.7539, 0.0], [1.5754, -2.2055, 0.3151]], "atoms_A": [["Mo", 4.726, 7.877, 0.0]]}, "atoms_between_A": [["Mo", 4.727, 7.878, -0.007], ["Mo", -1.575, 7.877, 0.0], ["Mo", 1.575, 7.876, 0.007], ["Mo", 6.327, 5.666, 0.299], ["Mo", 3.176, 5.671, 0.303], ["Mo", 0.028, 5.667, 0.31], ["Mo", 4.76, 3.458, 0.61], ["Mo", 1.608, 3.459, 0.615], ["Mo", 7.911, 3.457, 0.615], ["Mo", 3.167, 1.246, 0.934], ["Mo", 0.012, 1.248, 0.934], ["Mo", 6.312, 1.25, 0.936], ["Mo", -1.592, 14.809, 1.27], ["Mo", 4.703, 14.81, 1.275], ["Mo", 1.555, 14.809, 1.283], ["Mo", 6.261, 12.626, 1.583], ["Mo", -0.04, 12.625, 1.595], ["Mo", 3.107, 12.619, 1.599], ["Mo", -1.614, 10.411, 1.891], ["Mo", 4.686, 10.417, 1.894], ["Mo", 1.538, 10.407, 1.91], ["Mo", 6.29, 8.186, 2.198], ["Mo", 0.006, 8.183, 2.199], ["Mo", 3.148, 8.184, 2.212], ["Mo", 4.76, 5.983, 2.512], ["Mo", 7.919, 5.979, 2.518], ["Mo", 1.611, 5.976, 2.532], ["Mo", 3.205, 3.791, 2.798], ["Mo", 6.36, 3.795, 2.804], ["Mo", 0.056, 3.789, 2.811], ["Mo", 1.613, 1.558, 3.105], ["Mo", 4.767, 1.554, 3.116], ["Mo", 7.905, 1.552, 3.126], ["Mo", 6.256, 15.11, 3.499], ["Mo", 3.101, 15.107, 3.529], ["Mo", -0.038, 15.102, 3.53], ["Mo", -1.648, 12.949, 3.806], ["Mo", 4.648, 12.97, 3.816], ["Mo", 1.497, 12.971, 3.837], ["Mo", 6.214, 10.763, 4.056], ["Mo", -0.079, 10.756, 4.071], ["Mo", 3.067, 10.733, 4.092], ["Mo", -1.592, 8.483, 4.34], ["Mo", 4.69, 8.493, 4.388], ["Mo", 1.604, 8.46, 4.413], ["Mo", 6.392, 6.267, 4.737], ["Mo", 3.218, 6.259, 4.756], ["Mo", 0.083, 6.25, 4.8], ["Mo", 4.856, 4.095, 4.99], ["Mo", 8.007, 4.107, 5.025], ["Mo", 1.699, 4.093, 5.031], ["Mo", 3.272, 1.887, 5.195], ["Mo", 0.124, 1.877, 5.197], ["Mo", 6.398, 1.882, 5.213], ["Mo", -1.731, 15.405, 5.749], ["Mo", 4.527, 15.379, 5.87], ["Mo", 1.402, 15.389, 5.969], ["Mo", 6.108, 13.311, 6.104], ["Mo", 2.916, 13.25, 6.118], ["Mo", -0.216, 13.277, 6.178], ["Mo", 4.547, 11.1, 6.211], ["Mo", 1.405, 11.029, 6.216], ["Mo", -1.756, 11.089, 6.234], ["Mo", -0.087, 8.772, 6.356], ["Mo", 6.261, 8.841, 6.378], ["Mo", 3.168, 8.765, 6.608], ["Mo", 4.856, 6.498, 6.917], ["Mo", 8.062, 6.543, 7.191], ["Mo", 3.438, 4.285, 7.227], ["Mo", 6.628, 4.317, 7.234], ["Mo", 1.767, 6.417, 7.242], ["Mo", 8.194, 1.951, 7.254], ["Mo", 1.961, 1.902, 7.284], ["Mo", 0.276, 4.212, 7.286], ["Mo", 5.116, 2.18, 7.356], ["Mo", 1.193, 8.921, 8.415], ["S", 6.209, 7.685, 8.463], ["Mo", 2.727, 11.141, 8.474], ["Mo", -1.509, 9.587, 8.489], ["Mo", 5.282, 10.3, 8.497], ["Mo", 4.279, 13.319, 8.51], ["Mo", 0.034, 11.797, 8.535], ["Mo", 6.867, 12.495, 8.54], ["Mo", 1.575, 14.038, 8.616], ["Mo", -1.075, 14.801, 8.648], ["Mo", 5.756, 15.506, 8.755], ["Mo", 6.241, 0.412, 9.011], ["Mo", 3.505, 1.164, 9.257], ["Mo", 0.753, 2.055, 9.445], ["Mo", 7.619, 2.848, 9.49], ["Mo", 2.365, 4.251, 9.583], ["Mo", 5.001, 3.528, 9.587], ["Mo", 3.94, 6.446, 9.681], ["Mo", -0.246, 5.054, 9.687], ["Mo", 6.605, 5.733, 9.803], ["Mo", 1.475, 7.105, 10.155], ["Mo", -1.07, 7.866, 10.302], ["Mo", 3.127, 9.368, 10.49], ["Mo", 5.704, 8.667, 10.502], ["Mo", 0.522, 10.153, 10.636], ["Mo", -2.101, 10.874, 10.7], ["Mo", 4.713, 11.608, 10.741], ["Mo", 2.088, 12.356, 10.791], ["Mo", -0.563, 13.08, 10.846], ["Mo", 6.264, 13.81, 10.91], ["Mo", 3.628, 14.532, 11.013], ["Mo", 0.967, 15.229, 11.149], ["Mo", 1.459, 0.215, 11.28], ["Mo", 8.26, 0.942, 11.393], ["Mo", 5.628, 1.682, 11.502], ["Mo", 2.986, 2.418, 11.635], ["Mo", 0.355, 3.178, 11.755], ["Mo", 7.178, 3.9, 11.843], ["Mo", 4.55, 4.655, 11.911], ["Mo", 1.96, 5.367, 12.037], ["Mo", -0.67, 6.097, 12.192], ["Mo", 6.174, 6.819, 12.303], ["Mo", 3.574, 7.581, 12.393], ["Mo", 0.966, 8.323, 12.547], ["Mo", -1.642, 9.075, 12.663], ["Mo", 5.189, 9.831, 12.793], ["Mo", 2.592, 10.552, 12.842], ["Mo", -0.038, 11.302, 12.938], ["Mo", 6.78, 12.046, 13.028], ["Mo", 4.15, 12.769, 13.099], ["Mo", 1.518, 13.491, 13.192], ["Mo", -1.124, 14.226, 13.292], ["Mo", 5.684, 14.947, 13.393], ["Mo", 3.044, 15.673, 13.502], ["Mo", 3.562, 0.65, 13.61], ["Mo", 0.916, 1.379, 13.72], ["Mo", 7.732, 2.11, 13.827], ["Mo", 5.104, 2.848, 13.93], ["Mo", 2.487, 3.582, 14.037], ["Mo", -0.143, 4.32, 14.142], ["Mo", 6.682, 5.047, 14.26], ["Mo", 4.072, 5.792, 14.355], ["Mo", 1.462, 6.53, 14.48], ["Mo", -1.157, 7.27, 14.596], ["Mo", 5.683, 8.014, 14.713], ["Mo", 3.074, 8.753, 14.816], ["Mo", 0.46, 9.502, 14.928], ["Mo", 7.291, 10.245, 15.044], ["Mo", 4.667, 10.983, 15.138], ["Mo", 2.048, 11.714, 15.237], ["Mo", -0.584, 12.45, 15.337], ["Mo", 6.236, 13.182, 15.436], ["Mo", 3.599, 13.911, 15.533], ["Mo", 0.966, 14.637, 15.636], ["Mo", -1.674, 15.365, 15.741]], "upper_crystal": {"fills_the_heights_above_A": 15.793, "vectors_A": [[-9.4523, 0.0, 0.0], [3.1508, -15.7539, 0.0], [-2.6256, 0.7352, 0.105]], "atoms_A": [["Mo", 1.477, -0.389, 15.741]]}}, "run_times": ["relaxations of the guest in the boundary's holes, on the learned potential PET-MAD (296 atoms): 1,533 s on 32 vCPUs (AMD EPYC).", "r²SCAN relaxation of the boundary with its guest, in our DFT code (296 atoms): 36 s on one H100.", "r²SCAN single points of the grains' perfect crystals, in our DFT code, 2 runs (1 atoms): 7 to 11 s each on one H200.", "r²SCAN relaxation of the clean boundary, in our DFT code (294 atoms): 13 s on one H200.", "relaxations of the guest in the perfect crystal's holes, on the learned potential PET-MAD (145 atoms): 104 s on 32 vCPUs (AMD EPYC).", "r²SCAN relaxation of the guest in the perfect crystal, in our DFT code, 3 runs (144 to 145 atoms): 14 to 29 s each on one H200.", "r²SCAN single point of the perfect supercell, in our DFT code, 2 runs (144 atoms): 8 to 79 s each on one H200.", "r²SCAN single point of the guest in the perfect crystal, in our DFT code (144 atoms): 94 s on one H200.", "PBEsol relaxation of the bulk, in our DFT code (1 atoms): 7 s on 16 vCPUs (AMD EPYC).", "PBEsol single point of the guest in the perfect crystal, in our DFT code (144 atoms): 56 s on one H200.", "PBEsol single point of the perfect supercell, in our DFT code (144 atoms): 38 s on one H200.", "RPBE relaxation of the bulk, in our DFT code (1 atoms): 9 s on 16 vCPUs (AMD EPYC).", "RPBE single point of the guest in the perfect crystal, in our DFT code (144 atoms): 61 s on one H200.", "RPBE single point of the perfect supercell, in our DFT code (144 atoms): 38 s on one H200.", "r²SCAN single point of the bicrystal with its guests, in our DFT code (296 atoms): 180 s on one H100.", "PBEsol single point of the bicrystal with its guests, in our DFT code (296 atoms): 125 s on one H100.", "PBEsol single points of the grains' perfect crystals, in our DFT code (1 atoms): 12 s on one H200.", "RPBE single point of the bicrystal with its guests, in our DFT code (296 atoms): 103 s on one H100.", "RPBE single points of the grains' perfect crystals, in our DFT code (1 atoms): 12 s on one H200.", "r²SCAN single point of the bicrystal, in our DFT code (294 atoms): 154 s on one H200.", "PBEsol single point of the bicrystal, in our DFT code (294 atoms): 83 s on one H200.", "RPBE single point of the bicrystal, in our DFT code (294 atoms): 97 s on one H100.", "r²SCAN transmission in our DFT code (437 atoms): 922 s on one H100.", "PBEsol transmission in our DFT code (437 atoms): 815 s on one H100.", "LAK transmission in our DFT code (437 atoms): 1,034 s on one H100.", "r²SCAN transmission in our DFT code (436 atoms): 521 s on one H200.", "PBEsol transmission in our DFT code (436 atoms): 451 s on one H200.", "LAK transmission in our DFT code (436 atoms): 591 s on one H200.", "r²SCAN relaxation of the boundary with its guests taken out again, in our DFT code (294 atoms): 1,168 s on 32 vCPUs (Intel Xeon)."]}